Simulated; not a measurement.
{"formula": "LiAgMgBr4", "space_group": "Imma", "property": "spin–orbit splittings at the band edges", "method": {"name": "r²SCAN with spin–orbit coupling", "program": "dft", "known_error": "In our tests on 11 semiconductors with no atom heavier than tellurium, r²SCAN's split-off energies were typically 5% under the measured ones (in Carrier and Wei, arXiv:cond-mat/0403409), while its gaps are usually too narrow, and its spin splittings have had only one test against measurement (Sakano et al., arXiv:1205.3005)."}, "notes": ["The bands, and so the gap, were made self-consistent with spin–orbit coupling, with no atom moved.", "The crystal has an inversion, which with time reversal keeps every level twofold, so no band's spins are split.", "The remaining notes are on the crystal's structure and ground state.", "r²SCAN+rVV10 puts Cu's and Ag's filled d levels too high, so such a compound's gap is typically 1 to 2 eV too narrow, and can close."], "caution": "Some of these results are doubtful; see the notes after them.", "structure": {"cell": {"a": 7.841, "b": 8.046, "c": 11.356}, "sites": [["Li", "4c", 0.25, 0.25, 0.25], ["Ag", "4e", 0, 0.25, 0.6462], ["Mg", "4a", 0, 0, 0], ["Br", "8h", 0, 0.0252, 0.2312], ["Br", "8i", 0.2324, 0.25, 0.0036]], "relaxed_in": "r²SCAN+rVV10", "starting_structure": "a calculated one from the Alexandria database"}, "values": {"r²SCAN_gap_without_the_coupling_eV": 3.43, "r²SCAN_gap_with_the_coupling_eV": 3.37, "valence_top_at": "Γ", "conduction_bottom_at": "Γ", "valence_spin_splitting_meV": 0, "valence_spin_splitting_coefficient_α_eV_Å": 0, "conduction_spin_splitting_meV": 0, "conduction_spin_splitting_coefficient_α_eV_Å": 0}, "ground_state": {"method": "r²SCAN+rVV10", "program": "dft", "energy_above_hull_meV_per_atom": 29, "magnetic_order": "none"}, "notes_on_the_results": {"notes": ["Without the coupling, the valence edge at Γ has three levels within 63 meV. With it, the second pair of levels there lies 32 meV lower than the first, and the third 194 meV lower. The closest fit to one threefold level has a split-off energy of 172 meV. That doesn't count as a value, since without the coupling another level lies only 98 meV beyond them, and may be among those pairs.", "Without the coupling, the conduction edge isn't a threefold level that lies clear of the other bands, so it gets no split-off energy."]}, "run_times": {"this_property": ["r²SCAN single point, 2 runs (14 atoms): 7 s (3×3×3 k-mesh) and 16 s (5×5×5 k-mesh) on 4 vCPUs (Intel Xeon).", "r²SCAN single point with band energies (14 atoms, 3×3×3 k-mesh, bands at 45 k-points): 5 s on 16 vCPUs (AMD EPYC).", "r²SCAN single point with band energies, 3 runs (14 atoms, 3×3×3 k-mesh): from 10 s (bands at 11 k-points) to 11 s (bands at 10 k-points) on 4 vCPUs (Intel Xeon), summing to 32 s.", "r²SCAN+SOC single point with band energies (14 atoms, 3×3×3 k-mesh, with a search for the band edges over many further k-points): 10 s on 16 vCPUs (Intel Xeon).", "Together these used 7.7 vCPU-minutes."]}}